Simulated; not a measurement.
{"formula": "La2NiPuO8", "space_group": "P-1", "property": "refractive index and optical absorption", "method": {"name": "r²SCAN+U by independent particles, moved to HSE06's gap, without excitons, local fields, phonons or spin–orbit coupling", "program": "dft", "known_error": "We have no test on magnets, and in our tests on 54 other crystals with direct gaps over 1.2 eV, it missed the refractive index measured below the gap by 3% on average."}, "notes": ["Spin–orbit coupling, which is left out, splits a partly filled f shell, and may change the gap and this spectrum markedly.", "The onsets share the error of HSE06's gap. We have no test on such magnets, and in our tests on four magnetic dioxides of actinides HSE06 missed the measured gap by 0.3 eV on average.", "Coordinates of k are in the reciprocal axes of the conventional cell.", "The remaining notes are on the crystal's structure and ground state.", "A partly filled 5f shell has several states in r²SCAN, and a calculation can end in one that is up to 0.1 eV per atom above the lowest, with another gap and another ranking of the magnetic orders.", "r²SCAN puts the filled 5f levels of plutonium too high and the empty ones too low, so the real gap may be much wider than r²SCAN's, as it was by 1.5 to 2 eV in our tests of three dioxides.", "r²SCAN+U can choose the wrong magnetic order, or give one to a crystal that really has none."], "caution": "The crystal's structure or ground state is in some doubt; see the notes after the results.", "values": {"refractive_index_at_long_wavelengths": 2.32, "electronic_permittivity": 5.38, "refractive_index_at_589_nm": 2.51, "refractive_index_at_589_nm_by_polarisation": {"at 39° from a": 2.2, "at 38° from c": 2.6, "at 53° from a": 2.69}, "birefringence_at_long_wavelengths": 0.389, "birefringence_at_589_nm": 0.497, "abbe_number": null, "onset_of_direct_absorption_at_1_per_μm_eV": 2.56, "onset_above_band_gap_eV": 0.33, "onset_of_direct_absorption_at_10_per_μm_eV": 2.87, "direct_absorption_at_589_nm_per_μm": 0, "efficiency_of_an_ideal_solar_cell_0.5_μm_thick_by_direct_absorption_percent": 11.1}, "structure": {"cell": {"a": 4.399, "b": 5.301, "c": 7.568, "alpha": 79.09, "beta": 84.45, "gamma": 79.71}, "sites": [["La", "2i", 0.4519, 0.4294, 0.7707], ["Ni", "1a", 0, 0, 0], ["Pu", "1b", 0, 0, 0.5], ["O", "2i", 0.0256, 0.1731, 0.7576], ["O", "2i", 0.1009, 0.2794, 0.3299], ["O", "2i", 0.3162, 0.7525, 0.9565], ["O", "2i", 0.4015, 0.7801, 0.4929]], "relaxed_in": "r²SCAN+U (U = 2.4 eV on Ni)", "starting_structure": "a calculated one from the Alexandria database"}, "ground_state": {"method": "r²SCAN+U", "program": "dft", "energy_above_hull_meV_per_atom": 130, "magnetic_order": "ferromagnetic", "kind_of_order_is_decided_in_this_method": false}, "notes_on_the_results": {"notes": ["Every transition is moved up by 1.09 eV, which makes the least direct gap 2.35 eV, as in HSE06. The band gap in HSE06 is 2.23 eV, and without a phonon or the flip of a spin nothing is absorbed between the two.", "The transition across r²SCAN+U's least direct gap, at a point near k = (0.43, 0.56, 0.42), is weak: its Kane energy 2|p|²/m is 0.03 eV, as a mean over polarisations. No transition at that point up to 3.0 eV higher has a mean Kane energy of 1 eV.", "Some polarisation reaches 1 per μm at 2.42 eV, and at 2.73 eV all of them do, a spread of 0.31 eV. The first polarisation lies at 42° from c and the last at 18° from b, 74° apart.", "Up to 9 eV, the mean ε₂, smoothed by 0.1 eV, has peaks of 4.8 at 3.9 eV and 4.3 at 7.2 eV.", "The mean index rises by 0.2578 from 656 to 486 nm, for an Abbe number of 5.9, which doesn't count, since the crystal absorbs at or near those wavelengths.", "Sunlight (AM1.5G) offers 10.1 mA/cm² above the band gap of 2.23 eV, of which a film 500 nm thick on a mirror, with no reflection at its front, absorbs 6.3 by direct transitions. With only the radiative loss of a perfect absorber with that gap, a film's efficiency would be 11.1%.", "In a magnet one shift for all transitions is crude, and those within an ion's own shell, which colour many such crystals, are missing. With Pu, spin–orbit coupling could lower the edge by anything from almost nothing to about 1.2 eV, and no value from this spectrum is corrected for that. If p, d or f levels of Pu form a band edge, spin–orbit coupling mixes them, which can brighten a weak or forbidden transition, though not one that parity forbids, and can shrink the spread between polarisations. r²SCAN+U misplaces the f levels of La and Pu, so the transitions from or to them are unreliable.", "The remaining notes are on the crystal's structure and ground state.", "The ground state's moments on plutonium are the spins alone, without the orbital moments that spin–orbit coupling brings. The real moments on plutonium, and their order, may be quite different, or they may vanish.", "The magnetic order is undecided, since the lowest states are too close to rank with confidence.", "The gap depends on the order: in r²SCAN+U and on the same k-points, another state, with opposed spins and no net moment, has a gap that is 0.14 eV wider."]}, "run_times": {"this_property": ["HSE06 single point with band energies, 2 runs (12 atoms, 60 k-points, bands at 7 k-points, spin-polarised): 5.0 to 19 min each on 16 vCPUs (Intel Xeon).", "PBEsol+U single point, 2 runs (12 atoms, 18 k-points, spin-polarised): 10 to 12 s each on 4 vCPUs (Intel Xeon).", "PBEsol+U search for the lowest filling of the orbitals (12 atoms, 18 k-points, spin-polarised, light settings): 24 s on 4 vCPUs (Intel Xeon).", "r²SCAN+U single point with independent-particle optics, 2 runs (12 atoms, 256 k-points, spin-polarised): 93 s (1 k-point for the optics, 57 empty bands) and 11 min (78 empty bands, k·p interpolation between the k-points) on 16 vCPUs (Intel Xeon).", "Together these used 9.7 vCPU-hours."]}}